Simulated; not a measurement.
{"formula": "C20H24N2O6S2", "space_group": "P-1", "property": "orbital make-up of the electronic states", "method": {"name": "r²SCAN+rVV10, with Löwdin's projections of the states", "program": "our DFT code", "known_error": "In our tests on 61 crystals, our DFT code and VASP agreed within 0.05 eV on a centre and 1 point on a share nine times in ten, but another choice of orbitals often changes a share by 10 to 60% of itself, and typically moves a centre by 0.1 eV, or by 0.3 for an early metal's d and 0.7 for a metal's p."}, "notes": ["Our DFT code projects the states on free atoms' orbitals, made orthogonal by Löwdin's method, and our own script averages over energy, so counts and shares are approximate.", "A shell's centre is the mean energy of the middle 80% of its filled states, over all its element's atoms, and its marks are the means around their 10% and 90% points. Its count includes its share of the bonds, so a formally empty shell has one too.", "Energies are from the valence-band top, and states are counted down to −12 eV. A shell may have gaps between its marks, so its centre is a mean and needn't be a level. Weight in a distant band can pull a mark far out, and the centre too.", "The shares of the highest filled and the lowest empty state are means over any states that are degenerate with them. Those within 0.3 eV can differ, since a flatter band nearby can outweigh that state.", "The rest of the states lies in shells that aren't named, such as most elements' outer s, or in no orbital, as between the atoms.", "The remaining notes are on the crystal's structure and ground state.", "In a crystal of molecules, the gap in r²SCAN+rVV10 was typically 35 to 45% narrower than by G₀W₀ in our tests."], "caution": "Some of these results are doubtful; see the notes after them.", "values": {"filled_shells": {"C 2p": {"electrons_per_atom": 2.9, "centre_eV": -4.16, "lower_mark_eV": -8.6, "upper_mark_eV": -0.8}, "H 1s": {"electrons_per_atom": 0.7, "centre_eV": -4.91, "lower_mark_eV": -9.6, "upper_mark_eV": -2.1}, "O 2p": {"electrons_per_atom": 4.7, "centre_eV": -3.2, "lower_mark_eV": -6.6, "upper_mark_eV": -0.7}, "N 2p": {"electrons_per_atom": 3.9, "centre_eV": -5.28, "lower_mark_eV": -10.1, "upper_mark_eV": -1.0}, "S 3p": {"electrons_per_atom": 1.5, "centre_eV": -7.17, "lower_mark_eV": -10.4, "upper_mark_eV": -4.0}}, "shares_within_0.3_eV_of_the_valence_band_top_percent": {"C 2p": 56, "O 2p": 34, "N 2p": 4, "H 1s": 4, "the rest": 2}, "shares_within_0.3_eV_of_the_conduction_band_bottom_percent": {"C 2p": 73, "S 3p": 7, "O 2p": 6, "H 1s": 4, "N 2p": 2, "the rest": 9}, "shares_of_the_highest_filled_state_percent": {"C 2p": 73, "O 2p": 17, "H 1s": 5, "N 2p": 3, "the rest": 1}, "shares_of_the_lowest_empty_state_percent": {"C 2p": 74, "S 3p": 6, "O 2p": 5, "H 1s": 5, "N 2p": 2, "the rest": 8}}, "structure": {"cell": {"a": 5.834, "b": 8.524, "c": 9.868, "alpha": 90.05, "beta": 92.14, "gamma": 96.8}, "sites": [["C", "2i", 0.1183, 0.3002, 0.0322], ["C", "2i", 0.1053, 0.8804, 0.179], ["C", "2i", 0.1132, 0.4809, 0.5333], ["C", "2i", 0.1076, 0.7726, 0.9552], ["C", "2i", 0.1216, 0.1869, 0.8067], ["C", "2i", 0.2305, 0.278, 0.912], ["C", "2i", 0.2213, 0.8612, 0.0607], ["C", "2i", 0.236, 0.4024, 0.1434], ["C", "2i", 0.2817, 0.6284, 0.568], ["C", "2i", 0.3344, 0.7261, 0.4434], ["H", "2i", 0.0808, 0.4167, 0.628], ["H", "2i", 0.1446, 0.8952, 0.5204], ["H", "2i", 0.1754, 0.3634, 0.2422], ["H", "2i", 0.196, 0.4026, 0.4678], ["H", "2i", 0.1965, 0.7602, 0.8619], ["H", "2i", 0.2141, 0.1695, 0.7158], ["H", "2i", 0.2012, 0.525, 0.1307], ["H", "2i", 0.2111, 0.6994, 0.6446], ["H", "2i", 0.4062, 0.3319, 0.8999], ["H", "2i", 0.3981, 0.9139, 0.0528], ["H", "2i", 0.4231, 0.402, 0.144], ["H", "2i", 0.4435, 0.5919, 0.609], ["O", "2i", 0.1, 0.1065, 0.3594], ["O", "2i", 0.4379, 0.6828, 0.3478], ["O", "2i", 0.4769, 0.0475, 0.2763], ["N", "2i", 0.2468, 0.8698, 0.4434], ["S", "2i", 0.2457, 0.9926, 0.3127]], "relaxed_in": "r²SCAN+rVV10", "starting_structure": "a measured one from the Crystallography Open Database"}, "ground_state": {"method": "r²SCAN+rVV10", "program": "our DFT code", "energy_above_hull_meV_per_atom": 187, "magnetic_order": "none"}, "notes_on_the_results": {"notes": ["What a shell has below the lowest energy that is counted, as in the 2s bands of N, O and F, is left out, so its count can be short. That limit may run through a band here, so the marks and centres of N 2p and S 3p may depend on it.", "The remaining notes are on the crystal's structure and ground state.", "Its volume ends 8% smaller than in the measured structure from which it began. The calculation leaves out thermal and zero-point expansion."]}, "run_times": {"this_property": ["Our DFT code, r²SCAN+rVV10 single point with density of states (54 atoms, 45 k-points, 420-point k-mesh for the density of states): 99 s on 16 vCPUs (AMD EPYC)."]}}